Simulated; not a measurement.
{"formula": "Zr2TiNi2Pd2As4", "space_group": "Pm", "property": "orbital make-up of the electronic states", "method": {"name": "r²SCAN, with Löwdin's projections of the states", "program": "our DFT code", "known_error": "In our tests on 61 crystals, our DFT code and VASP agreed within 0.05 eV on a centre and 1 point on a share nine times in ten, but another choice of orbitals often changes a share by 10 to 60% of itself, and typically moves a centre by 0.1 eV, or by 0.3 for an early metal's d and 0.7 for a metal's p."}, "notes": ["Our DFT code projects the states on free atoms' orbitals, made orthogonal by Löwdin's method, and our own script averages over energy, so counts and shares are approximate.", "A shell's centre is the mean energy of the middle 80% of its filled states, over all its element's atoms, and its marks are the means around their 10% and 90% points. Its count includes its share of the bonds, so a formally empty shell has one too.", "Energies are from the Fermi level, and states are counted down to −12 eV, or −17 for Zr 4d, Ti 3d, As 4s and As 4p. A shell may have gaps between its marks, so its centre is a mean and needn't be a level. Weight in a distant band can pull a mark far out, and the centre too.", "Densities of states are of both spins, and are converged to about 5%, except beside narrow peaks and in dips. Those at the Fermi level are averaged over about 0.1 eV, so beside a steep edge they take in its tail.", "The rest of the states lies in shells that aren't named, such as most elements' outer s, or in no orbital, as between the atoms. Most metals' empty p shells aren't projected on, so their neighbours' counts and shares take in part of that weight."], "structure": {"cell": {"a": 6.428, "b": 3.827, "c": 7.376, "beta": 90.11}, "sites": [["Zr", "1a", 0, 0, 0], ["Zr", "1b", 0.0692, 0.5, 0.6217], ["Ti", "1a", 0.507, 0, 0.1419], ["Ni", "1a", 0.3971, 0, 0.7591], ["Ni", "1a", 0.908, 0, 0.3698], ["Pd", "1b", 0.1748, 0.5, 0.253], ["Pd", "1b", 0.6857, 0.5, 0.8793], ["As", "1a", 0.3207, 0, 0.4461], ["As", "1a", 0.7695, 0, 0.6695], ["As", "1b", 0.3005, 0.5, 0.9326], ["As", "1b", 0.7664, 0.5, 0.2234]], "relaxed_in": "r²SCAN", "starting_structure": "a calculated one from the Open Quantum Materials Database"}, "values": {"filled_shells": {"Zr 4d": {"electrons_per_atom": 3.1, "centre_eV": -2.98, "lower_mark_eV": -7.6, "upper_mark_eV": -0.7}, "Ti 3d": {"electrons_per_atom": 2.9, "centre_eV": -2.24, "lower_mark_eV": -6.0, "upper_mark_eV": -0.6}, "Ni 3d": {"electrons_per_atom": 8.9, "centre_eV": -2.15, "lower_mark_eV": -4.0, "upper_mark_eV": -1.0}, "Pd 4d": {"electrons_per_atom": 9.1, "centre_eV": -4.09, "lower_mark_eV": -5.8, "upper_mark_eV": -2.0}, "As 4s": {"electrons_per_atom": 1.6, "centre_eV": -12.1, "lower_mark_eV": -13.0, "upper_mark_eV": -7.7}, "As 4p": {"electrons_per_atom": 3.8, "centre_eV": -4.24, "lower_mark_eV": -6.4, "upper_mark_eV": -1.3}}, "states_at_the_fermi_level_per_eV_per_atom": 0.16, "mean_states_per_eV_per_atom_in_ranges_from_the_fermi_level": {"−1.5 to 0 eV": 0.63, "−0.3 to 0 eV": 0.16, "0 to 0.3 eV": 0.54, "0 to 1.5 eV": 0.63}, "shares_at_the_fermi_level_percent": {"Ti 3d": 27, "Zr 4d": 27, "Ni 3d": 18, "As 4p": 15, "Pd 4d": 8, "As 4s": 1, "the rest": 4}, "states_at_the_fermi_level_per_eV_per_atom_of_its_element": {"Zr 4d": 0.23, "Ti 3d": 0.47, "Ni 3d": 0.16, "Pd 4d": 0.069, "As 4s": 0.004, "As 4p": 0.063}}, "ground_state": {"method": "r²SCAN", "program": "our DFT code", "energy_above_hull_meV_per_atom": 42, "magnetic_order": "none"}, "notes_on_the_results": {"notes": ["Within 1.5 eV of the Fermi level the density of states, per eV and atom and averaged over about 0.1 eV, is highest (1.07) at −1.40 eV. Within 1.5 eV of the Fermi level it is lowest (0.14) at −0.05 eV."]}, "run_times": {"this_property": ["Our DFT code, r²SCAN single point with density of states (11 atoms, 270 k-points, 1,530-point k-mesh for the density of states): 2.4 min on 16 vCPUs (Intel Xeon)."]}}